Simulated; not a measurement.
{"formula": "Gd3GaO", "space_group": "Pm-3m", "property": "Mössbauer parameters", "of": {"nucleus": "155Gd"}, "method": {"name": "r²SCAN", "program": "dft", "known_error": "In our tests its isomer shifts missed 17 measured ones by 0.02 mm/s on average, of a range of 0.7."}, "notes": ["The parameters are for atoms at rest. Velocities are for the γ ray of 86.5 keV. The coupling is eQVzz, for the ground level's tabulated quadrupole moment Q of +1270 mb (Stone, IAEA, INDC(NDS)-0833, 2021).", "The isomer shift is against a source in SmPd₃, from the density at the nucleus by a straight line that is fitted to the measured shifts of 17 sites. Thirteen of those sites are in closely related silicides, and none is in an oxide. In our tests on three metals, Vzz was 0.4 to 1.6 times the measured one.", "Spin–orbit coupling is left out, which can move the gradients at and beside Gd. In our tests it moved some heavy elements' by next to nothing, and Bi's in Bi₂Se₃ by over half.", "The gradients are those of the magnetic state, whose order, uneven filling of the orbitals or slight distortion can give a site a gradient or an asymmetry that the structure's symmetry forbids.", "The remaining notes are on the crystal's structure and ground state.", "r²SCAN can choose the wrong magnetic order in a metal."], "caution": "The crystal's structure or ground state is in some doubt; see the notes after the results.", "values": {"sites": {"Gd": {"isomer_shift_mm_per_s": 0.44, "quadrupole_coupling_mm_per_s": -5.85, "Vzz_1e21_V_per_m2": -13.3, "asymmetry": 0.16, "Vzz_axis": "along ⟨100⟩ (towards a neighbouring O)"}}}, "structure": {"cell": {"a": 4.755}, "sites": [["Gd", "3c", 0, 0.5, 0.5], ["Ga", "1a", 0, 0, 0], ["O", "1b", 0.5, 0.5, 0.5]], "relaxed_in": "r²SCAN", "starting_structure": "a calculated one, made by putting other elements into a structure from the Materials Project or the Crystallography Open Database and relaxing it with the learned potential PET-OMat"}, "ground_state": {"method": "r²SCAN", "program": "dft", "energy_above_hull_meV_per_atom": 55, "magnetic_order": "antiferromagnetic"}, "notes_on_the_results": {"notes": ["No hyperfine field is given, since in our tests at Eu and Gd its contact part was 3 to 8 times the whole measured field.", "The remaining notes are on the crystal's structure and ground state.", "In its magnetic order, a distortion strains the crystal by up to 1.5%, which is averaged out in the structure that is given."]}, "run_times": {"this_property": ["r²SCAN single point with electric field gradients, 2 runs (10 atoms, spin-polarised): 22 s (1,024 k-points) and 34 s (12×12×12 k-mesh) on 16 vCPUs (AMD EPYC)."]}}